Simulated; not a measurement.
{"formula": "CaCu2In3", "space_group": "Cmcm", "property": "optical response and colour of a metal", "method": {"name": "r²SCAN", "program": "dft", "known_error": "In our tests on 21 metals, its reflectance near 633 nm missed the measured one by 4 percentage points in the median, but by 19 to 28 in copper, TiN and AuAl₂, and in an earlier test by 38 in VN."}, "notes": ["The spectrum is that of independent particles, without local fields or spin–orbit coupling. The free electrons' damping isn't calculated, but taken as 0.1 eV. The transitions between bands are smeared by 0.1 eV, and their lifetimes, which would smooth peaks and dips, are left out.", "A reflectance is a flat surface's at normal incidence, and the colour is that of its mirror reflection in daylight. They and ε are means over polarisations. The film is free-standing and has that mean ε, and the sunlight is AM1.5G. The sphere is far smaller than the wavelength, and a value for a range is a mean over photon energy.", "r²SCAN puts the filled d bands of Cu too high, so any transitions from them begin too low, in a true metal by some tenths of an eV.", "The lowest plasmon is taken as the first energy at which ε₁ rises through zero with an ε₂ under 2, or under 5 if that zero is sharp. The strongest peak of energy loss can lie far higher. Over 8 eV ε₁ often grazes zero, so the plasmon can be many eV wide, and another zero could have counted. Its energy hasn't been tested against measurement."], "structure": {"cell": {"a": 10.558, "b": 8.924, "c": 5.433}, "sites": [["Ca", "4c", 0, 0.1557, 0.25], ["Cu", "8e", 0.2779, 0, 0], ["In", "4c", 0, 0.5464, 0.25], ["In", "8g", 0.1835, 0.7783, 0.25]], "relaxed_in": "r²SCAN", "starting_structure": "a guess, made by putting other elements into a known structure and scaling its cell"}, "values": {"unscreened_plasma_energy_of_free_electrons_eV": 2.99, "least_unscreened_plasma_energy_over_polarisations_eV": 2.48, "polarisation_of_plasmon_and_onset": "along b", "lowest_plasmon_eV": 11.51, "interband_onset_eV": null, "reflectance_percent": {"450 nm": 68, "550 nm": 68, "633 nm": 66, "650 nm": 66}, "permittivity_at_633_nm": {"ε1": -7.0, "ε2": 37}, "interband_ε2": {"0.5 eV": 41, "0.75 eV": 33, "1 eV": 32, "1.25 eV": 47, "1.5 eV": 44, "2 eV": 35, "3 eV": 13, "5 eV": 5.2}, "plasmonic_quality_−ε1/ε2_at_633_nm": 0.19, "colour_CIELAB": {"L*": 86, "a*": -1, "b*": 0, "C*": 1}, "sunlight_absorbed_by_an_opaque_piece_percent": 36, "daylight_through_a_10_nm_film_percent": 13, "width_of_hyperbolic_range_eV": 0.0, "absorption_of_a_small_sphere_in_water_um2_per_um3": {"400 to 700 nm": 11, "700 to 1350 nm": 2.8}, "mean_interband_ε2_from_800_to_2500_nm": 39}, "ground_state": {"method": "r²SCAN", "program": "dft", "energy_above_hull_meV_per_atom": 105, "magnetic_order": "none"}, "notes_on_the_results": {"notes": ["The free electrons' plasma energy is 2.99 eV (2.5 along a, 3.3 along b and 3.1 along c). The plasmon is given for light polarised along b, where the crystal conducts best. That polarisation's ε₁ first rises through zero at 0.63 eV, but with an ε₂ of 36 that is too damped to count as a plasmon. The lowest zero that is sharp, or has little loss, is the plasmon at 11.51 eV.", "Up to 8 eV, the mean ε₂ of the transitions between bands has a local peak of 46 at 1.3 eV. For light polarised along b, the ε₂ of the transitions between bands is already over 1 at 0.3 eV, the lowest energy that is looked at, so no onset is given. A clear window, in which it stays under 1 just above the plasmon, is looked for only where the plasmon lies under 5 eV.", "At 633 nm, depending on the polarisation, it reflects 70% along a, 65% along b and 64% along c, a contrast of 6 points.", "The absorption of a small sphere of it in water has no strong, clear peak between 0.5 and 5 eV, but rises to 101 μm² per μm³ by 5 eV. The sphere's plasmon needs ε₁ near −3.5 and a small ε₂.", "From 0.3 eV, the lowest energy that is looked at, to 0.62 eV, ε₁ is negative for one polarisation and positive for another, and that is the widest of several such stretches. But to count as hyperbolic it has to be larger in size than ε₂ in both, and no such range is 0.05 eV wide. Within that stretch it comes nearest at 0.49 eV, where ε is 16 + 53i along a, −9.9 + 52i along b and −13 + 42i along c."]}, "run_times": {"this_property": ["r²SCAN single point with independent-particle optics (12 atoms, 250 k-points, 171 bands, k·p interpolation between the k-points): 3.1 min on 4 vCPUs (AMD EPYC)."]}}